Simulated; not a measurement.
{"formula": "Ce2PtIn8", "space_group": "P4/mmm", "property": "orbital make-up of the electronic states", "method": {"name": "r²SCAN, with Löwdin's projections of the states", "program": "our DFT code", "known_error": "In our tests on 61 crystals, our DFT code and VASP agreed within 0.05 eV on a centre and 1 point on a share nine times in ten, but another choice of orbitals often changes a share by 10 to 60% of itself, and typically moves a centre by 0.1 eV, or by 0.3 for an early metal's d and 0.7 for a metal's p."}, "notes": ["Our DFT code projects the states on free atoms' orbitals, made orthogonal by Löwdin's method, and our own script averages over energy, so counts and shares are approximate.", "A shell's centre is the mean energy of the middle 80% of its filled states, over all its element's atoms, and its marks are the means around their 10% and 90% points. Its count includes its share of the bonds, so a formally empty shell has one too.", "Energies are from the Fermi level, and states are counted down to −12 eV, or −17 for Ce 5d, In 5s and In 5p. A shell may have gaps between its marks, so its centre is a mean and needn't be a level. Weight in a distant band can pull a mark far out, and the centre too.", "Densities of states are of both spins, and are converged to about 5%, except beside narrow peaks and in dips. Those at the Fermi level are averaged over about 0.1 eV, so beside a steep edge they take in its tail.", "The rest of the states lies in shells that aren't named, such as most elements' outer s, or in no orbital, as between the atoms. Most metals' empty p shells aren't projected on, so their neighbours' counts and shares take in part of that weight.", "The d shell of Ce is wide enough to take in part of the neighbours' states, so its weight in the filled states and at the Fermi level can be too high.", "These states are calculated without spin–orbit coupling, which would split Ce 4f, In 5p and Pt 5d.", "The remaining notes are on the crystal's structure and ground state.", "r²SCAN leaves the 4f electron of trivalent Ce at the Fermi level, which can make an insulator a metal. A partly filled 4f shell has several states in r²SCAN, and a calculation can end in one that is up to 0.1 eV per atom above the lowest.", "r²SCAN can give a metal moments that are too large, or that the real one lacks, and can choose the wrong order."], "values": {"filled_shells": {"Ce 5d": {"electrons_per_atom": 2.5, "centre_eV": -2.37, "lower_mark_eV": -6.0, "upper_mark_eV": -0.5}, "Ce 4f": {"electrons_per_atom": 1.1, "centre_eV": -0.45, "lower_mark_eV": -1.2, "upper_mark_eV": -0.1}, "Pt 5d": {"electrons_per_atom": 9.0, "centre_eV": -3.8, "lower_mark_eV": -5.3, "upper_mark_eV": -2.3}, "In 5s": {"electrons_per_atom": 1.1, "centre_eV": -5.54, "lower_mark_eV": -8.2, "upper_mark_eV": -2.2}, "In 5p": {"electrons_per_atom": 1.9, "centre_eV": -3.05, "lower_mark_eV": -7.1, "upper_mark_eV": -0.7}}, "states_at_the_fermi_level_per_eV_per_atom": 0.45, "mean_states_per_eV_per_atom_in_ranges_from_the_fermi_level": {"−1.5 to 0 eV": 0.57, "−0.3 to 0 eV": 0.5, "0 to 0.3 eV": 0.61, "0 to 1.5 eV": 1.39}, "shares_at_the_fermi_level_percent": {"In 5p": 36, "Ce 4f": 31, "Ce 5d": 17, "In 5s": 9, "Pt 5d": 3, "the rest": 3}, "states_at_the_fermi_level_per_eV_per_atom_of_its_element": {"Ce 5d": 0.43, "Ce 4f": 0.77, "Pt 5d": 0.17, "In 5s": 0.057, "In 5p": 0.22}}, "structure": {"cell": {"a": 4.727, "c": 12.181}, "sites": [["Ce", "2g", 0, 0, 0.3082], ["Pt", "1a", 0, 0, 0], ["In", "2e", 0, 0.5, 0.5], ["In", "2h", 0.5, 0.5, 0.3056], ["In", "4i", 0, 0.5, 0.1234]], "relaxed_in": "r²SCAN", "starting_structure": "a calculated one from the Materials Project"}, "ground_state": {"method": "r²SCAN", "program": "our DFT code", "energy_above_hull_meV_per_atom": 0, "magnetic_order": "antiferromagnetic"}, "notes_on_the_results": {"notes": ["Within 1.5 eV of the Fermi level the density of states, per eV and atom and averaged over about 0.1 eV, is highest (3.01) at the upper end of that range. Within 1.5 eV of the Fermi level it is lowest (0.39) at −0.90 eV."]}, "run_times": {"this_property": ["Our DFT code, r²SCAN single point with density of states (22 atoms, 108 k-points, 600-point k-mesh for the density of states, spin-polarised): 1.8 min on 16 vCPUs (AMD EPYC)."]}}